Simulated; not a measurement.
{"formula": "MgZnIn2", "space_group": "R-3m", "property": "relaxed structure and formation energy", "method": {"name": "r²SCAN", "program": "dft", "known_error": "On alloys and other crystals with few anions or none in our tests, it missed measured formation enthalpies by 0.05 eV per atom and volumes by 1.5% on average. Its competing phases and elements may have used any of our builds. Put on one zero, their energies agreed within 0.13 meV per atom in nine of ten, but about one magnetic run in fifty ended in another state."}, "notes": ["A learned potential took the relaxation's first steps, and DFT finished it. No distortion of lower symmetry was looked for, except any that an order of spins or orbitals brings, so the crystal may be unstable against one.", "The hull is built from a list of measured and predicted phases of these elements, in the same method. Most of those were relaxed by a learned potential and then loosely by DFT, which in a few left the potential's cell as it was.", "The states at the Fermi level are averaged over about 0.1 eV.", "The formation energy is relative to hcp Mg, hcp Zn and tetragonal In.", "Our list of phases has no other structure of this formula, so none was compared."], "structure": {"cell": {"a": 3.371, "c": 26.747}, "sites": [["Mg", "3a", 0, 0, 0], ["Zn", "3b", 0, 0, 0.5], ["In", "6c", 0, 0, 0.2447]], "relaxed_in": "r²SCAN", "before_relaxation": {"source": "a calculated one from the Alexandria database", "space_group": "R-3m", "cell": {"a": 3.332, "c": 28.089}, "sites": [["Mg", "3a", 0, 0, 0], ["Zn", "3b", 0, 0, 0.5], ["In", "6c", 0, 0, 0.2454]]}}, "values": {"formation_energy_eV_per_atom": -0.003, "energy_above_hull_meV_per_atom": 101, "cohesive_energy_eV_per_atom": 2.0, "band_gap_eV": 0.0, "states_at_fermi_level_per_eV_per_atom": 0.31, "unenhanced_sommerfeld_coefficient_mJ_per_K2_per_mol_of_atoms": 0.73, "density_g_per_cm3": 6.04, "volume_Å3_per_atom": 21.94, "magnetic_order": "none", "dimensions_of_bonding": 3, "is_polar": false, "nearest_neighbours_Å": {"Zn–In": 2.85, "Mg–In": 3.07}, "neighbours": {"Mg": "6 In at 3.07 Å and 6 Mg at 3.37 Å [cuboctahedron]", "Zn": "6 In at 2.85 Å", "In": "3 Zn at 2.85 Å, 3 Mg at 3.07 Å and 6 In at 3.37 Å [cuboctahedron]"}, "shortest_distances_of_other_pairs_Å": {"Zn–Zn": 3.37}, "lowest_mixture_of_other_formulas": [{"formula": "Mg2In5", "space_group": "P4/mbm", "share_of_atoms": 0.438, "formation_energy_eV_per_atom": -0.096, "structure_is_by_analogy": true}, {"formula": "MgZn2", "space_group": "P6_3/mmc", "share_of_atoms": 0.375, "formation_energy_eV_per_atom": -0.165, "structure_is_from": "the Materials Project"}, {"formula": "In", "share_of_atoms": 0.188}], "energy_above_that_mixture_meV_per_atom": 101}, "notes_on_the_results": {"notes": ["No moments survive from a start with parallel spins."]}, "run_times": {"relaxation_and_ground_state": ["The learned potential PET-MAD, first guess at the structure, which DFT may not use (4 atoms): 11 s on 4 vCPUs (AMD EPYC).", "r²SCAN single point, 3 runs (4 atoms): from 3 s (432 k-points, light settings) to 8 s (432 k-points, spin-polarised, light settings) on 4 vCPUs (AMD EPYC), summing to 18 s.", "r²SCAN relaxation (4 atoms, 578 k-points, 8 steps): 14 s on 4 vCPUs (AMD EPYC).", "r²SCAN relaxation (4 atoms, 2,646 k-points, 5 steps): 11 s on 16 vCPUs (AMD EPYC).", "r²SCAN single point with band energies (4 atoms, 675 k-points, bands at 267 k-points): 12 s on 4 vCPUs (AMD EPYC).", "Together these used 6.6 vCPU-minutes."]}}